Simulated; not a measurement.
{"formula": "Mg3Au2Sn", "space_group": "P4/mmm", "property": "Bader charges", "method": {"name": "r²SCAN, with Bader's analysis of the density", "program": "our DFT code", "known_error": "In our tests on over 100 crystals, our DFT code's and VASP's mean charges of an element differed by 0.01 e in the median, and by about 0.3 e at most, in perchlorates, where our DFT code's match a calculation with all the electrons."}, "notes": ["A Bader charge is not an oxidation state: in a salt it's usually smaller, and in an alloy it also counts how the atoms share the space.", "Our own script averages the atoms' charges, and gives any maximum of the density on a bond between two like atoms of a non-metal or metalloid to those atoms.", "Electrons between the atoms, as in an electride, count as an atom's unless the density has a maximum there.", "The values leave out spin–orbit coupling."], "values": {"mean_charges_e": {"Mg": 1.59, "Au": -1.81, "Sn": -1.14}, "mean_basin_volumes_Å3": {"Mg": 6.3, "Au": 31.1, "Sn": 36.2}}, "structure": {"cell": {"a": 3.258, "c": 11.04}, "sites": [["Mg", "1a", 0, 0, 0], ["Mg", "2g", 0, 0, 0.2961], ["Au", "2h", 0.5, 0.5, 0.1483], ["Sn", "1d", 0.5, 0.5, 0.5]], "relaxed_in": "r²SCAN", "starting_structure": "a calculated one, made by putting other elements into a structure from the Materials Project or the Crystallography Open Database and relaxing it with the learned potential PET-OMat"}, "ground_state": {"method": "r²SCAN", "program": "our DFT code", "energy_above_hull_meV_per_atom": 56, "magnetic_order": "none"}, "run_times": {"this_property": ["Our DFT code, r²SCAN single point with Bader charges (6 atoms, 726 k-points): 12 s on 4 vCPUs (AMD EPYC)."]}}